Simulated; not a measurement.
{"formula": "La2GaN3", "space_group": "C2/c", "property": "self-trapping of a carrier as a small polaron", "of": {"carrier": "electron"}, "method": {"name": "r²SCAN supercell at one k-point, searched from several distortions in PBEsol, with the carrier's self-interaction avoided by taking its energy from an orbital of the distorted, neutral cell and its forces from a run with a twentieth of it", "program": "VASP 6.6.1, with our DFT code for the permittivities", "known_error": "In 34 cases in oxides and halides, of which only three were free holes, it agreed with measurement on whether a carrier traps itself."}, "notes": ["Only a few of the crystal's bonds and sites were distorted, so a trap elsewhere isn't ruled out.", "The remaining notes are on the crystal's structure and ground state.", "The gap in r²SCAN is typically 20 to 30% too narrow, by our tests."], "caution": "Some of these results are doubtful; see the notes after them.", "structure": {"cell": {"a": 5.714, "b": 10.932, "c": 11.993, "beta": 93.48}, "sites": [["La", "8f", 0.2391, 0.1053, 0.4252], ["La", "8f", 0.2395, 0.2068, 0.8491], ["Ga", "8f", 0.2308, 0.4985, 0.3372], ["N", "4e", 0, 0.5982, 0.25], ["N", "4e", 0, 0.9926, 0.25], ["N", "8f", 0.1741, 0.3229, 0.3703], ["N", "8f", 0.2176, 0.1005, 0.0286]], "relaxed_in": "r²SCAN", "starting_structure": "a calculated one from the Materials Project"}, "values": {"trapping_energy_eV": 0.0}, "ground_state": {"method": "r²SCAN", "program": "our DFT code", "energy_above_hull_meV_per_atom": 0, "magnetic_order": "none"}, "notes_on_the_results": {"notes": ["The supercell has 72 atoms, and its images lie 10.2 Å apart. In that cell, at one mean-value k-point, away from Γ, VASP relaxed three starting distortions with PBEsol, in which none bound the electron, and then the likeliest of them with r²SCAN. In r²SCAN, at that k-point, the undistorted cell's lowest empty orbital is 81% on La, 13% on N and 6% on Ga, counting only what lies within spheres about the atoms, which would miss much of it if it is s-like.", "No self-trapped electron was found. From the likeliest starting structure it spread too far to count as localised in both functionals, even when the forces that it exerts on the atoms were artificially increased. So the trapping energy is given as 0. A large polaron, wider than the cell, isn't ruled out.", "A starting distortion around a single atom was calculated for La, and for no other element. Much of the conduction-band bottom lies on La, whose 4f levels r²SCAN puts too low, so the result is less certain than usual."]}, "run_times": {"this_property": ["Our DFT code, r²SCAN single point (24 atoms, 30 k-points): 16 s on 4 vCPUs (AMD EPYC).", "Our DFT code, r²SCAN DFPT Γ-point phonons, permittivity and Born charges with their ground state (24 atoms, 48 k-points, further k-points of its own for the field's response): 1.7 min on 16 vCPUs (AMD EPYC).", "pydefect, finite-size charge corrections: 2 s on 4 vCPUs (AMD EPYC)."]}}